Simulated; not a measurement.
{"formula": "MgMnO3", "space_group": "R-3", "property": "band gap", "method": {"name": "HSE06, without phonons or spin–orbit coupling", "program": "dft", "known_error": "In our tests on 44 magnetic insulators of 3d metals, HSE06 missed the measured gap, mostly an edge of absorption, by 0.7 eV on average, and was usually too wide."}, "notes": ["The least direct gap is taken within one spin.", "HSE06's band edges were sought on its k-mesh, at points where the ground state's bands lie at or near their edges, and where its own levels pointed to a narrower gap. So a place that symmetry doesn't fix is usually taken from those bands, and is only rough.", "Excitations within a partly filled d shell can absorb light far below this gap.", "Coordinates of k are in the reciprocal axes of the conventional cell.", "The remaining notes are on the crystal's structure and ground state.", "r²SCAN+U can choose the wrong magnetic order, or give one to a crystal that really has none."], "caution": "The crystal's structure or ground state is in some doubt; see the notes after the results.", "values": {"band_gap_eV": 3.88, "gap_type": "indirect", "valence_top_at": "zone-boundary point k = (0.5, 0, 0.5)", "conduction_bottom_at": "near k = (0.71, −0.35, 0.03)", "least_direct_gap_eV": 3.95, "least_direct_gap_at": "near k = (0.36, 0.2, 0.89)", "sizes_of_the_largest_moments_within_atomic_spheres_μB": {"Mn": 2.65}}, "measured": ["Measured: ordered moment 2.527 μB (for Mn, 3 K, powder neutron diffraction)."], "structure": {"cell": {"a": 4.943, "c": 13.712}, "sites": [["Mg", "6c", 0, 0, 0.1407], ["Mn", "6c", 0, 0, 0.342], ["O", "18f", 0.0182, 0.3753, 0.9222]], "relaxed_in": "r²SCAN+U (U = 1.7 eV on Mn)", "starting_structure": "a calculated one from the Materials Project"}, "ground_state": {"method": "r²SCAN+U", "program": "dft", "energy_above_hull_meV_per_atom": 0, "band_gap_eV": 2.6, "magnetic_order": "ferromagnetic"}, "notes_on_the_results": {"notes": ["Both edges belong to the majority spin.", "The remaining notes are on the crystal's structure and ground state.", "Learned potentials relaxed some other structures of this formula and put them higher, and DFT didn't calculate them, so one may still be lower."]}, "run_times": {"this_property": ["HSE06 single point with band energies (10 atoms, 81 k-points, bands at 5 k-points, spin-polarised): 13 s on 16 vCPUs (AMD EPYC)."]}}